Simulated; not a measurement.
{"formula": "Cs3Sb2Cl9", "space_group": "P-3m1", "property": "refractive index and optical absorption", "method": {"name": "r²SCAN+rVV10 by independent particles, moved to HSE06's gap, without excitons, local fields, phonons or spin–orbit coupling", "program": "dft", "known_error": "In our tests on 54 crystals with direct gaps over 1.2 eV, it missed the refractive index measured below the gap by 3% on average, while Abbe numbers were about a quarter too high, and absorption near the edge was often only half the measured."}, "notes": ["If p, d or f levels of Sb form a band edge, spin–orbit coupling mixes them, which can shrink the spread between polarisations.", "The onsets share the error of HSE06's gap. In our tests on 31 oxides and halides of Zn, Cd, Ga, In, Ge, Sn or Sb, HSE06's gap was nearly always narrower than the measured one, by 0.55 eV on average.", "The remaining notes are on the crystal's structure and ground state.", "The gap of a halide in r²SCAN+rVV10 is typically 25 to 35% too narrow, by our tests.", "With spin–orbit coupling a gap in r²SCAN+rVV10 is usually too narrow, so it needn't be nearer the real one than the gap without."], "caution": "Some of these results are doubtful; see the notes after them.", "values": {"refractive_index_at_long_wavelengths": 1.99, "electronic_permittivity": 3.98, "refractive_index_at_589_nm": 2.12, "refractive_index_at_589_nm_by_polarisation": {"across c": 2.13, "along c": 2.11}, "birefringence_at_long_wavelengths": 0.001, "birefringence_at_589_nm": 0.012, "abbe_number": 8.6, "onset_of_direct_absorption_at_1_per_μm_eV": 3.03, "onset_above_band_gap_eV": 0.14, "onset_of_direct_absorption_at_10_per_μm_eV": 3.24, "direct_absorption_at_589_nm_per_μm": 0, "efficiency_of_an_ideal_solar_cell_0.5_μm_thick_by_direct_absorption_percent": 4.0}, "structure": {"cell": {"a": 7.497, "c": 9.232}, "sites": [["Cs", "1a", 0, 0, 0], ["Cs", "2d", "1/3", "2/3", 0.3311], ["Sb", "2d", "1/3", "2/3", 0.8094], ["Cl", "3e", 0.5, 0, 0], ["Cl", "6i", 0.1714, 0.8286, 0.6611]], "relaxed_in": "r²SCAN+rVV10", "starting_structure": "a measured one from the Crystallography Open Database"}, "ground_state": {"method": "r²SCAN+rVV10", "program": "dft", "energy_above_hull_meV_per_atom": 0, "magnetic_order": "none"}, "notes_on_the_results": {"notes": ["Every transition is moved up by 0.47 eV, which makes the least direct gap 2.99 eV, as in HSE06. The band gap in HSE06 is 2.90 eV, and without phonons nothing is absorbed between the two.", "The transition across r²SCAN+rVV10's least direct gap, at Γ, is allowed: its Kane energy 2|p|²/m is 2.15 eV, as a mean over polarisations (0.00 across c and 6.4 along c).", "Some polarisation reaches 1 per μm at 2.99 eV, and at 3.18 eV all of them do, a spread of 0.18 eV. By axis, it is first reached at 3.18 eV across c and 2.99 eV along c.", "Up to 10 eV, the mean ε₂, smoothed, has peaks of 4.3 at 3.9 eV, 2.1 at 5.0 eV, 4.7 at 6.3 eV and 4.4 at 9.2 eV.", "Sunlight (AM1.5G) offers 2.5 mA/cm² above the band gap of 2.90 eV, of which a film 500 nm thick on a mirror, with no reflection at its front, absorbs 1.7 by direct transitions. With only the radiative loss of a perfect absorber with that gap, a film's efficiency would be 4.0%.", "Spin–orbit coupling, which is left out, narrows the least direct gap by 0.19 eV, and may move the onsets by as much.", "The remaining notes are on the crystal's structure and ground state.", "The crystal's relaxation began in space group P321 with 14 atoms in the primitive cell, and ended within 0.03 Å of the higher symmetry of space group P-3m1."]}, "run_times": {"this_property": ["HSE06 single point with band energies (14 atoms, 18 k-points, bands at 3 k-points): 28 s on 16 vCPUs (AMD EPYC).", "r²SCAN+rVV10 single point with independent-particle optics, 2 runs (14 atoms, 36 k-points): 33 s (1 k-point for the optics, 33 empty bands) and 5.6 min (78 empty bands) on 4 vCPUs (AMD EPYC).", "Together these used 32 vCPU-minutes."]}}